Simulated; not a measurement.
{"formula": "Ca4P6O19", "space_group": "P-1", "property": "band gap", "method": {"name": "HSE06, without phonons or spin–orbit coupling, but for the values that name the coupling", "program": "dft"}, "notes": ["Coordinates of k are in the reciprocal axes of the conventional cell."], "values": {"band_gap_eV": 7.44, "gap_type": "indirect, but nearly direct", "valence_top_at": "zone-boundary point k = (0, 0, 0.5)", "conduction_bottom_at": "Γ", "least_direct_gap_eV": 7.46, "least_direct_gap_at": "Γ", "band_gap_with_spin_orbit_eV": 7.44}, "structure": {"cell": {"a": 6.872, "b": 9.173, "c": 12.82, "alpha": 109.59, "beta": 99.91, "gamma": 91.63}, "sites": [["Ca", "2i", 0.0264, 0.1837, 0.1478], ["Ca", "2i", 0.0986, 0.6484, 0.3338], ["Ca", "2i", 0.1878, 0.0094, 0.6348], ["Ca", "2i", 0.3537, 0.8716, 0.1223], ["P", "2i", 0.125, 0.1875, 0.88], ["P", "2i", 0.2049, 0.6307, 0.6212], ["P", "2i", 0.2728, 0.0526, 0.3754], ["P", "2i", 0.2857, 0.4621, 0.0923], ["P", "2i", 0.3733, 0.3314, 0.5833], ["P", "2i", 0.465, 0.759, 0.8496], ["O", "2i", 0.0023, 0.1172, 0.9436], ["O", "2i", 0.0061, 0.7753, 0.2126], ["O", "2i", 0.0496, 0.5941, 0.6795], ["O", "2i", 0.1113, 0.0958, 0.2973], ["O", "2i", 0.1286, 0.4324, 0.1523], ["O", "2i", 0.1601, 0.7245, 0.5462], ["O", "2i", 0.1792, 0.9681, 0.4417], ["O", "2i", 0.2197, 0.2677, 0.6307], ["O", "2i", 0.2404, 0.35, 0.9652], ["O", "2i", 0.2891, 0.0892, 0.8369], ["O", "2i", 0.2887, 0.477, 0.5504], ["O", "2i", 0.3066, 0.8138, 0.9163], ["O", "2i", 0.3355, 0.6204, 0.0943], ["O", "2i", 0.3502, 0.1336, 0.1202], ["O", "2i", 0.3892, 0.2156, 0.4635], ["O", "2i", 0.3902, 0.7255, 0.7181], ["O", "2i", 0.4241, 0.6185, 0.3492], ["O", "2i", 0.4378, 0.9725, 0.3201], ["O", "2i", 0.4901, 0.4047, 0.1422]], "relaxed_in": "r²SCAN", "starting_structure": "a calculated one from the Materials Project"}, "ground_state": {"method": "r²SCAN", "program": "dft", "energy_above_hull_meV_per_atom": 1, "band_gap_eV": 6.28, "magnetic_order": "none"}, "notes_on_the_results": {"notes": ["At their nearest, the two edges' k-points lie 0.27 Å⁻¹ apart.", "Spin–orbit coupling doesn't change the gap in r²SCAN on this structure, and so is taken not to change HSE06's."], "on_the_method": {"known_error": "In our tests on 19 crystals other than halides to which it gave over 6 eV, HSE06 missed the measured gap, mostly an edge of absorption, by 0.65 eV on average, and was usually too narrow."}}, "run_times": {"this_property": ["HSE06 single point with band energies (58 atoms, 12 k-points, bands at 6 k-points): 62 s on 32 vCPUs (AMD EPYC).", "r²SCAN+SOC single point with band energies (58 atoms, 18 k-points, with a search for the band edges over many further k-points): 88 s on 16 vCPUs (AMD EPYC).", "Together these used 57 vCPU-minutes.", "Of these, the runs added for a study of the band edges with spin–orbit coupling (methods run: r²SCAN+SOC) used 23 vCPU-minutes.", "A calculation may also rest on runs that weren't added for it."]}}